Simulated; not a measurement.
{"formula": "TaNb2Zn", "space_group": "P4mm", "property": "orbital make-up of the electronic states", "method": {"name": "r²SCAN, with Löwdin's projections of the states", "program": "our DFT code", "known_error": "In our tests on 61 crystals, our DFT code and VASP agreed within 0.05 eV on a centre and 1 point on a share nine times in ten, but another choice of orbitals often changes a share by 10 to 60% of itself, and typically moves a centre by 0.1 eV, or by 0.3 for an early metal's d and 0.7 for a metal's p."}, "notes": ["Our DFT code projects the states on free atoms' orbitals, made orthogonal by Löwdin's method, and our own script averages over energy, so counts and shares are approximate.", "A shell's centre is the mean energy of the middle 80% of its filled states, over all its element's atoms, and its marks are the means around their 10% and 90% points. Its count includes its share of the bonds, so a formally empty shell has one too.", "In our tests against measurement (in arXiv:1505.05245 and arXiv:2007.11150), r²SCAN put the d states of Zn and Cd 1.6 to 3.2 eV too high.", "Energies are from the Fermi level, and states are counted down to −17 eV. A shell may have gaps between its marks, so its centre is a mean and needn't be a level. Weight in a distant band can pull a mark far out, and the centre too.", "Densities of states are of both spins, and are converged to about 5%, except beside narrow peaks and in dips. Those at the Fermi level are averaged over about 0.1 eV, so beside a steep edge they take in its tail.", "The rest of the states lies in shells that aren't named, such as most elements' outer s, or in no orbital, as between the atoms. Most metals' empty p shells aren't projected on, so their neighbours' counts and shares take in part of that weight.", "These states are calculated without spin–orbit coupling, which would split Ta 5d."], "values": {"filled_shells": {"Ta 5d": {"electrons_per_atom": 4.1, "centre_eV": -1.89, "lower_mark_eV": -4.3, "upper_mark_eV": -0.4}, "Nb 4d": {"electrons_per_atom": 4.4, "centre_eV": -1.83, "lower_mark_eV": -3.9, "upper_mark_eV": -0.5}, "Zn 3d": {"electrons_per_atom": 9.9, "centre_eV": -7.2, "lower_mark_eV": -7.4, "upper_mark_eV": -7.0}}, "states_at_the_fermi_level_per_eV_per_atom": 0.83, "mean_states_per_eV_per_atom_in_ranges_from_the_fermi_level": {"−1.5 to 0 eV": 1.12, "−0.3 to 0 eV": 0.89, "0 to 0.3 eV": 0.63, "0 to 1.5 eV": 0.64}, "shares_at_the_fermi_level_percent": {"Nb 4d": 52, "Ta 5d": 27, "Zn 3d": 1, "the rest": 20}, "states_at_the_fermi_level_per_eV_per_atom_of_its_element": {"Ta 5d": 0.89, "Nb 4d": 0.86, "Zn 3d": 0.019}}, "structure": {"cell": {"a": 3.36, "c": 6.018}, "sites": [["Ta", "1a", 0, 0, 0], ["Nb", "1a", 0, 0, 0.4937], ["Nb", "1b", 0.5, 0.5, 0.7463], ["Zn", "1b", 0.5, 0.5, 0.2451]], "relaxed_in": "r²SCAN", "starting_structure": "a calculated one from the Alexandria database"}, "ground_state": {"method": "r²SCAN", "program": "our DFT code", "energy_above_hull_meV_per_atom": 70, "magnetic_order": "none"}, "notes_on_the_results": {"notes": ["Within 1.5 eV of the Fermi level the density of states, per eV and atom and averaged over about 0.1 eV, is highest (1.74) at −1.35 eV. It stays above half of that from −1.98 to −0.48 eV, which reaches beyond those 1.5 eV. Within 1.5 eV of the Fermi level it is lowest (0.44) at +0.35 eV."]}, "run_times": {"this_property": ["Our DFT code, r²SCAN single point with density of states (4 atoms, 726 k-points, 4,400-point k-mesh for the density of states): 36 s on 4 vCPUs (Intel Xeon)."]}}